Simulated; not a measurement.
{"reaction": "[Mo(OH)₃(H₂O)₃]⁺ + e⁻ ⇌ [Mo(OH)₃(H₂O)₃]", "what": "Reduction of Mo(IV) with only water's ligands, at a net charge of +1, to Mo(III), with no proton", "about": "An equilibrium in water at 25 °C and infinite dilution, of the sort that decides what wet etches, cleans and polishes dissolve and keep in solution. A complex here has one central atom, and is given in its lowest form found, with whatever number of bound waters that has. Ions and ligands are crossed to fill series, so many of these species would really precipitate, polymerise or react further, or form too slowly to be seen, and none of that is considered.", "series": ["Reduction of M(IV) with only water's ligands, at a net charge of +1, to M(III), with no proton", "Reduction of Mo(IV) with only water's ligands, at a net charge of q, to Mo(III), with no proton"], "method": {"solvent": "There are two models of the water, both inside a continuum. The fuller one gives each solute 12 explicit outer waters, beyond any that are bound to its centre. The other has no outer waters. The continuum has no hydrogen bonds, and hydrates small or highly charged ions too weakly, so without outer waters a reaction that neutralises charge is often too favourable by many powers of ten.", "structures": "The learned potential OrbMol-v2, with a cheap continuum and corrections from DFT, searched the number of bound waters, the donors, the protons' places, the shape and the conformation. The lowest forms were then relaxed in B3LYP-D4 by PySCF, in C-PCM water with SMD's radii, with def2-SVP on H to F, def2-TZVP on heavier atoms (less the main groups' f functions), and diffuse functions on N, chalcogens and halogens. They were ranked by their free energy in ωB97M-V, the main method, less 8 kJ/mol for each bound water, which is our estimate of its gain from outer waters. The lowest was given outer waters, as were any close second and any likely form with one or two more bound waters, which may last only among outer ones. The lowest of those was then taken, by that method and the potential's vibrations, or by DFT's own where those were in doubt. It's used in every method. The model with no outer waters uses the form from which that cluster was begun, which needn't be its own lowest. Except under its clusters, a species is described below as it is with no outer waters.", "outer_waters": "The learned potential searched about 250 arrangements of the outer waters on that form, and B3LYP-D4 relaxed the whole of the likeliest cluster in which the solute keeps its protons and ligands. Its vibrations are from one-sided differences of DFT's forces, less the potential's estimate of their anharmonic error. A solute X has the chemical potential of X(H₂O)₁₂, less that of (H₂O)₁₂ at a twelfth of the liquid's concentration. One minimum so stands for the liquid's many arrangements. Bound waters may come off as it relaxes, which leaves more than 12 outer ones, and those further ones are subtracted at water's own chemical potential. The solute's conformation isn't searched again among the waters, so it may keep an inner hydrogen bond that they would really open. A free ligand, or an ion with only water's ligands, usually has the mean of two or three independent searches. Any CCSD(T) value with outer waters is ωB97M-V's, plus what CCSD(T) changes in the reaction without them, in which each proton is for this counted as H₃O⁺ less H₂O. There is none if a species has another form among the waters.", "free_energies": "All methods share the terms for nuclear motion: a rigid rotor with B3LYP-D4's unscaled harmonic vibrations, from differences of its forces, with Grimme's free-rotor entropy for modes under about 100 cm⁻¹. Small imaginary wavenumbers, which waters' nearly free turns often give, count as real. The terms include the spin's multiplicity and the symmetry number, which for a complex and its clusters is that of its donors on the nearest ideal polyhedron, halved if it's chiral and its ligand isn't. A linear complex has the whole molecule's, if that is larger. Other forms, conformers and orbital degeneracy aren't counted. Solutes are at 1 mol/L, and water is the pure liquid.", "stand_ins": "So it searched again, with a closed-shell element standing in for the centre, for the outer waters of [Mo(OH)₃(H₂O)₃]⁺, and for the outer waters of [Mo(OH)₃(H₂O)₃]. DFT relaxed both results with the real element, and the second was taken if it was clearly lower or a new form.", "energies": "Final energies are single points by PySCF, in the def2-TZVPD basis with density fitting, in SMD's continuum of water at 25 °C, with SMD18's radii for Br and I and at least 2 Å for each metal. Elements past Kr have def2's scalar-relativistic core potentials, and there is no other relativity, no spin–orbit coupling and no counterpoise correction. The second continuum is C-PCM, with 1.2 times the van der Waals radii (1.32 Å for H, and at least 2.4 Å for metals) and no surface tensions. The values in a vacuum are on the same structures. There most ions with two or more negative charges don't bind their last electrons, which only the basis holds in. Open shells are unrestricted. Several fillings of the centre's open shell were tried where its levels lie close.", "water": "With outer waters, a water molecule's chemical potential is the step from (H₂O)₁₂ to (H₂O)₁₃, by the means of about 16 searches of each. Without them, it's that of one molecule in the continuum, at 55.34 mol/L.", "protons": "With outer waters, the proton's chemical potential is calculated, as the step from (H₂O)₁₂ to H⁺(H₂O)₁₂. Without them it isn't calculated: its hydration free energy is −1112.5 kJ/mol, which Tissandier and colleagues derived from measurements (as given by Kelly, Cramer and Truhlar, J. Phys. Chem. B 111, 408).", "electrons": "The electron is at the standard hydrogen electrode, with H₂ gas at 1 bar calculated in the same method.", "properties": "Charges, spins and Wiberg's bond orders are of ωB97M-V's orbitals in SMD, in intrinsic atomic orbitals that are built on the free atoms' Hartree–Fock orbitals. The frontier levels are that calculation's too, where the lowest empty one is often a diffuse state, and the dipole is about the centre of mass.", "tests": "Of 464 species that were searched again with twice the starts, 13 came out over 14 kJ/mol lower with outer waters, which is 2.5 powers of ten in a constant, and 13 as much higher. The largest fall was 25 kJ/mol. Of 925 searches of outer waters on ions that had several, 1 ended over 25 kJ/mol above their middle one, or the lower of two. Such a stray is left out, but wouldn't be noticed in a complex with a ligand, which nearly always has only one. In 189 reactions with no outer waters, ωB97M-V/def2-QZVPPD was 2.9 kJ/mol from the main method on average (4.2% of their free energies' mean size). In 189 reactions with no outer waters, ωB97M-V by Psi4 was 0.9 kJ/mol from the main method on average (1.3% of their free energies' mean size).", "runs": "The runs below include those on rival forms, whose warnings needn't apply to the forms that are used."}, "results": [{"model": "with 12 outer waters", "equation": "[Mo(OH)₃(H₂O)₃]⁺ + e⁻ ⇌ [Mo(OH)₃(H₂O)₃]", "known_error": "Against 76 potentials that were measured, or follow from measured constants, ωB97M-V's values with 12 outer waters were 0.20 V off on average (34% of their mean size), with a mean error of +0.12. The other methods' average misses were: PBE0-D3(BJ) 0.19, r²SCAN-D4 0.31, CCSD(T) 0.08 (on 12). Between like-charged cases that differ only in the ion or the ligand, the 104 changes were off by 35% of their measured mean size, and 96% of the 83 of 0.2 V or more had the right sign. Within one oxidation state, the 46 changes were off by 14% of their measured mean size, and 100% of the 35 of 0.2 V or more had the right sign. The check of ωB97M-V, whose marks were 0.3 V, 50% and 85%, was passed. For the 4 with this case's charges, the mean error was +0.19. For the 47 with only water's ligands, the mean error was +0.14, with a standard deviation of 0.27. Too few have this ion to give an error for those.", "scatter": "Independent searches of one solute's outer waters scatter by about 6 kJ/mol, which here is a standard deviation of about 0.05 in the value.", "standard potential against the hydrogen electrode, in V": {"ωB97M-V": -0.4, "PBE0-D3(BJ)": -0.42, "r²SCAN-D4": -0.66}, "agreement": "The 3 methods agree in sign, and span 0.26, or 65% of ωB97M-V's value. They share the structures and the model of the water, whose errors aren't in that spread."}, {"model": "with no outer waters", "equation": "[Mo(OH)₃(H₂O)₃]⁺ + e⁻ ⇌ [Mo(OH)₃(H₂O)₃]", "known_error": "Against 76 potentials that were measured, or follow from measured constants, ωB97M-V's values with no outer waters were 0.47 V off on average (83% of their mean size), with a mean error of +0.43. The other methods' average misses were: PBE0-D3(BJ) 0.36, r²SCAN-D4 0.27, LC-ωPBE-D3(BJ) 0.44, CCSD(T) 0.29 (on 12). Between like-charged cases that differ only in the ion or the ligand, the 104 changes were off by 29% of their measured mean size, and 99% of the 83 of 0.2 V or more had the right sign. Within one oxidation state, the 46 changes were off by 18% of their measured mean size, and 100% of the 35 of 0.2 V or more had the right sign. The check of ωB97M-V, whose marks were 0.3 V, 50% and 85%, was missed. For the 4 with this case's charges, the mean error was +0.48. For the 47 with only water's ligands, the mean error was +0.43, with a standard deviation of 0.37. Too few have this ion to give an error for those.", "standard potential against the hydrogen electrode, in V": {"ωB97M-V": -0.5, "PBE0-D3(BJ)": -0.75, "r²SCAN-D4": -0.96, "LC-ωPBE-D3(BJ)": -0.62}, "agreement": "The 4 methods agree in sign, and span 0.46, or 92% of ωB97M-V's value. They share the structures and the model of the water, whose errors aren't in that spread.", "in_another_continuum": {"ωB97M-V in C-PCM": -0.49}}], "free_energy's_parts_kJ_per_mol, with H₂ as the reductant": {"ωB97M-V energy in a vacuum": 1094.0, "ωB97M-V SMD solvation": 100.8, "the protons' cited hydration": -1112.5, "B3LYP-D4 nuclear motion, with spin and symmetry": -34.1, "total with no outer waters": 48.2, "ωB97M-V change to the model with outer waters": -9.4, "total with 12 outer waters": 38.9}, "species": [{"species": "[Mo(OH)₃(H₂O)₃]⁺", "spin": "triplet", "spins_tried": ["triplet", "singlet"], "ωB97M-V_⟨S²⟩": 2.008, "coordination_number": 6, "shape": "distorted octahedral", "opposite_each_other": ["H₂O and H₂O", "H₂O and OH", "OH and OH"], "bonds_to_the_centre": [{"donor": "OH", "B3LYP-D4_lengths_Å": [1.906, 1.944, 1.944], "ωB97M-V_bond_orders": [0.88, 0.78, 0.77]}, {"donor": "H₂O", "B3LYP-D4_lengths_Å": [2.149, 2.158, 2.301], "ωB97M-V_bond_orders": [0.35, 0.34, 0.23]}], "ωB97M-V_charges_e": {"Mo": 1.73, "H₂O, on average": 0.19, "OH, on average": -0.44}, "ωB97M-V_spin_on_the_centre": 1.89, "most_positive_proton": {"on": "O", "ωB97M-V_charge_e": 0.448, "B3LYP-D4_bond_length_Å": 0.974}, "ωB97M-V_levels_eV": {"highest filled": -8.983, "lowest empty": 0.223}, "ωB97M-V_dipole_D": 11.06, "ωB97M-V_SMD_solvation_energy_kJ_per_mol": -391.2, "B3LYP-D4_zero_point_energy_kJ_per_mol": 300.4, "symmetry_number": 2, "searched": {"relaxations by the learned potential": 660, "constitutions ranked by DFT": 32, "forms that DFT began to relax": 18}, "other_forms": [{"form": "[MoO(OH)(H₂O)₄]⁺", "spin": "singlet", "shape": "octahedral", "donors": {"H₂O": 4, "OH": 1, "O": 1}, "free_energy_above_it_with_no_outer_waters_kJ_per_mol": {"ωB97M-V": 3.2, "PBE0-D3(BJ)": 23.1, "r²SCAN-D4": 37.3, "LC-ωPBE-D3(BJ)": 23.2}}, {"form": "[Mo(OH)₃(H₂O)₂]⁺", "spin": "triplet", "shape": "trigonal bipyramidal", "donors": {"H₂O": 2, "OH": 3}, "free_energy_above_it_with_no_outer_waters_kJ_per_mol": {"ωB97M-V": -0.7, "PBE0-D3(BJ)": -5.9, "r²SCAN-D4": 0.6, "LC-ωPBE-D3(BJ)": -3.6}}], "B3LYP-D4_harmonic_wavenumbers_cm⁻¹": "69 88 105 141 149 158 174 189 208 215 227 251 284 306 338 384 386 400 401 479 487 559 591 617 649 686 707 784 800 824 1566 1586 1602 3713 3716 3734 3743 3757 3760 3784 3787 3825", "B3LYP-D4_atoms_Å": "Mo 0.000 0.000 0.000; O -1.143 -1.146 -1.427; O -1.133 -0.698 1.417; O 1.499 -0.026 -1.237; O 1.131 -1.898 0.642; O -0.955 1.551 -0.559; O 1.131 1.164 1.408; H -1.687 -1.869 -1.067; H -0.647 -1.524 -2.175; H -0.876 -0.553 2.343; H 2.364 0.300 -0.938; H 1.008 -2.183 1.563; H 2.087 -1.913 0.475; H -0.719 2.389 -0.124; H 0.942 1.014 2.352; H 2.100 1.142 1.315", "forms_compared_with_outer_waters": {"about": "Each is from its own search, and as DFT left it. Their free energies are by ωB97M-V and the learned potential's vibrations, and are unsure by about 10 kJ/mol. ", "forms": [{"form": "[Mo(OH)₃(H₂O)₃]⁺", "spin": "triplet", "shape": "octahedral", "donors": {"H₂O": 3, "OH": 3}, "free_energy_kJ_per_mol": 0}, {"form": "[MoO(OH)(H₂O)₄]⁺", "spin": "singlet", "shape": "octahedral", "donors": {"H₂O": 4, "OH": 1, "O": 1}, "free_energy_kJ_per_mol": 4}]}, "its_clusters_with_outer_waters": [{"hydrogen_bonds_given_to_the_outer_waters": 8, "hydrogen_bonds_taken_from_them": 4, "ωB97M-V_charge_on_them_e": 0.33, "B3LYP-D4_bonds_to_the_centre_Å": {"OH": [1.906, 1.951, 1.993], "H₂O": [2.134, 2.139, 2.269]}, "ωB97M-V_chemical_potential_less_that_with_no_outer_waters_kJ_per_mol": -36.2}, {"hydrogen_bonds_given_to_the_outer_waters": 8, "hydrogen_bonds_taken_from_them": 5, "ωB97M-V_charge_on_them_e": 0.31, "B3LYP-D4_bonds_to_the_centre_Å": {"OH": [1.9, 1.962, 1.987], "H₂O": [2.118, 2.148, 2.288]}, "ωB97M-V_chemical_potential_less_that_with_no_outer_waters_kJ_per_mol": -39.0}], "the_first_cluster's_B3LYP-D4_atoms_Å": "Mo 0.000 0.000 0.000; O -1.244 -1.070 -1.372; O -1.020 -0.920 1.385; O 1.380 0.277 -1.410; O 1.381 -1.774 0.308; O -1.053 1.550 -0.350; O 1.134 1.019 1.493; H -0.947 -2.012 -1.480; H -1.385 -0.684 -2.289; H -0.694 -0.813 2.299; H 2.316 0.122 -1.168; H 1.346 -2.233 1.194; H 2.328 -1.535 0.147; H -0.807 2.357 0.135; H 1.137 0.522 2.357; H 2.082 1.280 1.304; O 1.588 2.972 -2.120; H 1.452 2.038 -1.836; H 1.736 2.905 -3.091; O 3.678 1.680 1.064; H 3.775 2.450 0.434; H 4.164 1.918 1.868; O 1.125 -3.073 2.626; H 1.745 -3.819 2.809; H 0.265 -3.469 2.350; O 3.821 3.630 -0.763; H 3.701 4.523 -0.405; H 2.998 3.447 -1.296; O 1.156 -0.037 -4.048; H 1.580 -0.858 -4.338; H 1.278 0.005 -3.056; O 2.874 -5.121 3.182; H 3.757 -4.787 3.405; H 3.022 -5.708 2.423; O -1.325 -3.644 1.419; H -1.341 -2.656 1.374; H -1.018 -3.896 0.528; O -1.543 -0.022 -3.770; H -0.590 -0.051 -4.040; H -2.008 -0.604 -4.390; O -0.134 -3.518 -1.220; H 0.226 -4.014 -1.970; H 0.628 -3.063 -0.797; O 1.922 2.470 -4.857; H 2.851 2.486 -5.133; H 1.721 1.519 -4.681; O 3.777 -0.673 -0.257; H 3.944 0.145 0.271; H 4.631 -0.977 -0.597; O 0.829 -0.558 3.616; H 1.009 -0.407 4.555; H 1.044 -1.504 3.427"}, {"species": "[Mo(OH)₃(H₂O)₃]", "spin": "quartet", "spins_tried": ["quartet"], "ωB97M-V_⟨S²⟩": 3.759, "coordination_number": 6, "shape": "octahedral", "opposite_each_other": ["H₂O and OH", "H₂O and OH", "H₂O and OH"], "bonds_to_the_centre": [{"donor": "OH", "B3LYP-D4_lengths_Å": [2.047, 2.047, 2.048], "ωB97M-V_bond_orders": [0.6, 0.6, 0.6]}, {"donor": "H₂O", "B3LYP-D4_lengths_Å": [2.26, 2.261, 2.262], "ωB97M-V_bond_orders": [0.25, 0.25, 0.24]}], "ωB97M-V_charges_e": {"Mo": 1.42, "H₂O, on average": 0.15, "OH, on average": -0.62}, "ωB97M-V_spin_on_the_centre": 2.79, "most_positive_proton": {"on": "O", "ωB97M-V_charge_e": 0.435, "B3LYP-D4_bond_length_Å": 0.971}, "ωB97M-V_levels_eV": {"highest filled": -7.239, "lowest empty": 0.509}, "ωB97M-V_dipole_D": 20.66, "ωB97M-V_SMD_solvation_energy_kJ_per_mol": -290.3, "B3LYP-D4_zero_point_energy_kJ_per_mol": 289.3, "symmetry_number": 3, "searched": {"relaxations by the learned potential": 264, "constitutions ranked by DFT": 11, "forms that DFT began to relax": 6}, "B3LYP-D4_harmonic_wavenumbers_cm⁻¹": "70i 77 106 109 109 131 140 141 141 166 170 176 184 186 189 314 316 318 398 402 407 481 482 529 567 570 581 714 719 723 1574 1575 1576 3738 3739 3739 3789 3790 3791 3814 3814 3815", "B3LYP-D4_atoms_Å": "Mo 0.000 0.000 0.000; O -0.131 -1.528 -1.660; O -2.004 0.366 -0.204; O 2.188 -0.497 0.278; O 0.212 1.345 1.530; O -0.548 -1.594 1.509; O 0.509 1.373 -1.430; H 2.545 -0.293 1.158; H 0.389 -1.318 -2.455; H 1.465 1.519 -1.484; H -2.383 -0.060 -0.986; H -1.447 -1.951 1.420; H -0.090 0.993 2.380; H 2.462 -1.410 0.089; H 0.092 -2.446 -1.436; H 0.038 -2.367 1.566", "its_clusters_with_outer_waters": [{"hydrogen_bonds_given_to_the_outer_waters": 9, "hydrogen_bonds_taken_from_them": 6, "ωB97M-V_charge_on_them_e": 0.0, "B3LYP-D4_bonds_to_the_centre_Å": {"OH": [2.067, 2.078, 2.079], "H₂O": [2.202, 2.238, 2.245]}, "ωB97M-V_chemical_potential_less_that_with_no_outer_waters_kJ_per_mol": -46.2}, {"hydrogen_bonds_given_to_the_outer_waters": 8, "hydrogen_bonds_taken_from_them": 6, "ωB97M-V_charge_on_them_e": -0.09, "B3LYP-D4_bonds_to_the_centre_Å": {"OH": [2.076, 2.081, 2.085], "H₂O": [2.208, 2.209, 2.229]}, "ωB97M-V_chemical_potential_less_that_with_no_outer_waters_kJ_per_mol": -55.2}, {"hydrogen_bonds_given_to_the_outer_waters": 9, "hydrogen_bonds_taken_from_them": 6, "ωB97M-V_charge_on_them_e": -0.07, "B3LYP-D4_bonds_to_the_centre_Å": {"OH": [2.082, 2.084, 2.085], "H₂O": [2.202, 2.207, 2.227]}, "ωB97M-V_chemical_potential_less_that_with_no_outer_waters_kJ_per_mol": -60.7}], "the_first_cluster's_B3LYP-D4_atoms_Å": "Mo 0.000 0.000 0.000; O 0.008 -1.343 -1.799; O -1.861 0.693 -0.576; O 2.004 -0.802 0.592; O 0.062 1.185 1.706; O -1.029 -1.665 1.007; O 0.927 1.485 -1.121; H 2.018 -1.116 1.535; H 0.345 -0.825 -2.582; H 1.838 1.654 -0.840; H -2.325 0.039 -1.126; H -1.641 -1.431 1.749; H -0.015 0.680 2.537; H 2.721 -0.111 0.511; H 0.634 -2.096 -1.655; H -0.499 -2.460 1.280; O 0.851 0.496 -3.538; H 1.747 0.382 -3.888; H 0.961 0.984 -2.657; O 2.219 2.727 1.944; H 1.870 3.565 1.571; H 1.428 2.112 1.889; O -3.370 1.370 1.463; H -2.876 2.153 1.780; H -2.838 1.095 0.648; O -0.255 -0.360 4.137; H -0.290 0.062 5.008; H -1.190 -0.527 3.867; O -1.358 3.353 2.012; H -0.810 2.504 1.916; H -1.332 3.565 2.957; O 0.688 4.879 0.897; H 0.737 5.733 1.352; H -0.105 4.431 1.281; O 1.823 -1.778 3.102; H 2.576 -1.801 3.711; H 1.101 -1.284 3.567; O 3.744 1.210 0.359; H 4.640 1.104 0.710; H 3.283 1.856 0.965; O -2.669 -0.730 2.954; H -3.451 -1.213 3.258; H -3.001 0.079 2.462; O -2.724 -1.786 -2.177; H -3.035 -2.332 -1.440; H -1.748 -1.758 -2.067; O 1.815 -3.126 -0.835; H 2.150 -2.325 -0.368; H 2.574 -3.512 -1.297; O 0.560 -3.763 1.624; H 1.114 -3.219 2.227; H 1.047 -3.754 0.773"}], "run_times": ["a search by a learned potential (OrbMol-v2, with a cheap continuum), with single points by B3LYP-D4 in C-PCM water in PySCF, 4 runs (3 to 19 atoms): 18 to 208 s each on 8 vCPUs (AMD EPYC, Intel Xeon).", "relaxation of the likeliest forms by B3LYP-D4 in C-PCM water, in PySCF, 4 runs (16 atoms): 259 to 643 s each on 8 vCPUs (AMD EPYC, Intel Xeon).", "a search by a learned potential (OrbMol-v2, with a cheap continuum), with single points and forces by B3LYP-D4 in C-PCM water in PySCF, 4 runs (16 to 19 atoms): 149 to 280 s each on 8 vCPUs (AMD EPYC, Intel Xeon).", "relaxation of the likeliest forms by B3LYP-D4 in C-PCM water, in PySCF (3 atoms): 17 s on 4 vCPUs (AMD EPYC).", "vibrations by B3LYP-D4 in C-PCM water, in PySCF, 2 runs (2 to 3 atoms): 5 to 7 s each on 4 vCPUs (AMD EPYC).", "def2-TZVPD single points in PySCF, in four functionals in SMD water, and in ωB97M-V also in C-PCM and a vacuum, 9 runs (2 to 16 atoms): 5 to 513 s each on 4 vCPUs (AMD EPYC, Intel Xeon).", "vibrations by B3LYP-D4 in C-PCM water, in PySCF, 4 runs (13 to 16 atoms): 185 to 374 s each on 16 vCPUs (AMD EPYC, Intel Xeon).", "a search of outer waters by a learned potential (OrbMol-v2, with a cheap continuum), 7 runs (52 atoms): 592 to 1,195 s each on 32 vCPUs (AMD EPYC, Intel Xeon).", "relaxation with outer waters by B3LYP-D4 in C-PCM water, in PySCF, 14 runs (52 atoms): 726 to 2,846 s each on 16 vCPUs (AMD EPYC, Intel Xeon).", "a search of outer waters by a learned potential (OrbMol-v2, with a cheap continuum), with a closed-shell stand-in for the centre, 7 runs (52 atoms): 683 to 1,397 s each on 32 vCPUs (AMD EPYC, Intel Xeon).", "def2-TZVPD single points in PySCF, in three functionals in SMD water, 7 runs (52 atoms): 1,288 to 2,012 s each on 16 vCPUs (AMD EPYC, Intel Xeon).", "vibrations with outer waters by B3LYP-D4 in C-PCM water, in PySCF, 15 runs (52 atoms): 1,179 to 1,849 s each on 32 vCPUs (AMD EPYC, Intel Xeon).", "relaxation by B3LYP-D4 in C-PCM water, in PySCF (2 atoms): 17 s on 4 vCPUs (AMD EPYC)."]}